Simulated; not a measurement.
{"material": "Ce(001) on LiCl(110) (rock salt structure)", "family": "metal films on oxides and halides", "design": {"metal": "Ce(001)", "substrate": "LiCl(110)"}, "interface": "Ce(001) on LiCl(110) (rock salt structure)", "metal_structure": "fcc", "model": "A clean film on a clean face, at 0 K. It is strained to a common cell with at least six of its atoms to a layer, and never to a smaller one or a multiple of that, even where the two lattices match, so it usually meets the face at many different sites. The work of adhesion is the work to part them, or twice the metal's surface energy if that is less. The contact angle follows from it by the Young–Dupré equation.", "method": "r²SCAN+rVV10 with PAW at 450 eV, in the DFT code. The learned potential PET-MAD searched for the face's reconstruction and the film's placing, and DFT relaxed the lowest that it found, with the ceramic's lower half held and the film's outer layers rigid. There is no dipole correction. Each material's crystal and surface energy, and an insulator's band edges, were calculated once beforehand, and aren't among this design's timed runs.", "check_against_measurements": {"summary": "The work of adhesion was compared with published wetting, mostly read at second hand (Harding 1970, Ogino 1973, Li 1992, Gladkikh 2015, and others). Nearly all is of liquid drops, whose works were divided by 0.78, the median ratio of the liquids' measured tensions to the calculated surface energies. On 46 pairs, changes were 0.73 J/m² off, against 0.84 for predicting none, but changes of substrate alone were no better than predicting none, and Fe, Co and Ni on silica came out about 1 J/m² too low. So the least change is supported only for a change of metal. A single contact angle, fitted to all pairs, does better, at 0.60. Pairs that reacted in the laboratory were left out, though some are allowed here, such as Ti on MgO. The angle was not scored, and the height and the barrier are unchecked. Three pairs that were found later, on Y₂O₃ and BaTiO₃, were missed by 0.4 to 0.6 J/m², and leave those figures nearly as they are. Only 16 of the listed crystals were compared, so the rest are unchecked, as are films of Sb, Bi and compounds.", "properties": {"work of adhesion": {"bar": "missed, with an error in a change of 0.73 J/m² where at most 0.45 was allowed, and 73% of signs right where 80% were needed", "least_change_taken_as_resolved": "0.8 J/m²"}}, "failed": {"a work of adhesion's change between two substrates": "an error in a change of 0.68 J/m², against a bar of 0.45 and 0.60 for predicting no change"}}, "caution": "Some of these results are doubtful; see the notes after them.", "work_of_adhesion_J_per_m2": 0.64, "work_to_part_J_per_m2": 0.64, "work_to_part_before_sides_relax_J_per_m2": 0.81, "work_to_part_by_PET_MAD_J_per_m2": 0.58, "given_back_as_sides_relax_J_per_m2": {"film": 0.12, "ceramic": 0.05}, "contact_angle_degrees": 124, "metal_surface_energy_J_per_m2": 1.46, "ceramic_surface_energy_mean_of_both_faces_J_per_m2": 0.5, "first_layer_above_highest_ceramic_atom_angstrom": 2.59, "first_layer_to_nearest_ceramic_atom": {"Ce–Cl": {"least_angstrom": 3.02, "mean_angstrom": 3.31, "film_atoms": 10, "film_atoms_near_the_least": 7, "near_means_within_angstrom": 0.35}, "Ce–Li": {"least_angstrom": 3.13, "mean_angstrom": 3.46, "film_atoms": 10, "film_atoms_near_the_least": 5, "near_means_within_angstrom": 0.35}}, "in_the_top_angstrom_of_a_cell_of_the_bare_face": "1 Cl and 1 Li", "area_angstrom2": 109.5, "film_principal_strains": [0.043, -0.0167], "angle_as_laid_between_film_shortest_in_plane_bond_and_face_shortest_repeat_degrees": 27.9, "k_mesh": [4, 2, 1], "electron_barrier_with_HSE06_edges_eV": 2.27, "ceramic_HSE06_gap_on_its_mesh_eV": 7.91, "barrier_range_over_the_middle_atoms_eV": 0.32, "barrier_definition": "The bulk's HSE06 conduction edge, lined up on the electrostatic potential at the slab's middle atoms, less the slab's r²SCAN+rVV10 Fermi level. The range is the span of those atoms' line-ups. That span is between single sites of a thin, relaxed slab, and isn't the mean's error. In 173 test designs the innermost atoms alone moved the mean by at most about 0.25 eV.", "bulk_HSE06_and_r2SCAN_edges_seconds_on_16_CPUs": 10, "crystals": ["LiCl is indexed in Fm-3m, with a = 5.080 Å, as DFT relaxed it. It started from the Crystallography Open Database's entry 1010326, which PET-MAD relaxed first."], "structure_relaxed_by_PET_MAD": {"cell_angstrom": [[7.184, 0.0, 0.0], [0.0, 15.24, 0.0], [0.0, 0.0, 27.907]], "elements": ["Cl", "Cl", "Cl", "Cl", "Cl", "Cl", "Li", "Li", "Li", "Li", "Li", "Li", "Cl", "Cl", "Cl", "Cl", "Cl", "Cl", "Li", "Li", "Li", "Li", "Li", "Li", "Cl", "Cl", "Cl", "Cl", "Cl", "Cl", "Li", "Li", "Li", "Li", "Li", "Li", "Cl", "Cl", "Cl", "Cl", "Cl", "Cl", "Li", "Li", "Li", "Li", "Li", "Li", "Cl", "Cl", "Cl", "Cl", "Cl", "Cl", "Li", "Li", "Li", "Li", "Li", "Li", "Ce", "Ce", "Ce", "Ce", "Ce", "Ce", "Ce", "Ce", "Ce", "Ce", "Ce", "Ce", "Ce", "Ce", "Ce", "Ce", "Ce", "Ce", "Ce", "Ce", "Ce", "Ce", "Ce", "Ce", "Ce", "Ce", "Ce", "Ce", "Ce", "Ce", "Ce", "Ce", "Ce", "Ce", "Ce", "Ce", "Ce", "Ce", "Ce", "Ce"], "positions_angstrom": [[7.176, 2.537, 5.5], [7.176, 7.617, 5.5], [7.176, 12.697, 5.5], [3.584, 2.537, 5.5], [3.584, 7.617, 5.5], [3.584, 12.697, 5.5], [7.179, 15.226, 5.786], [7.179, 5.066, 5.786], [7.179, 10.146, 5.786], [3.587, 15.226, 5.786], [3.587, 5.066, 5.786], [3.587, 10.146, 5.786], [1.79, 15.238, 7.337], [1.79, 5.078, 7.337], [1.79, 10.158, 7.337], [5.382, 15.238, 7.337], [5.382, 5.078, 7.337], [5.382, 10.158, 7.337], [1.779, 2.533, 7.188], [1.779, 7.612, 7.188], [1.779, 12.692, 7.188], [5.371, 2.533, 7.188], [5.371, 7.612, 7.188], [5.371, 12.692, 7.188], [0.0, 2.54, 9.146], [0.0, 7.62, 9.146], [0.0, 12.7, 9.146], [3.592, 2.54, 9.146], [3.592, 7.62, 9.146], [3.592, 12.7, 9.146], [0.0, 0.0, 9.146], [0.0, 5.08, 9.146], [0.0, 10.16, 9.146], [3.592, 0.0, 9.146], [3.592, 5.08, 9.146], [3.592, 10.16, 9.146], [1.721, -0.038, 11.068], [1.859, 5.118, 10.965], [1.814, 10.15, 10.907], [5.355, -0.036, 11.012], [5.435, 5.148, 11.019], [5.353, 10.142, 10.919], [1.778, 2.532, 10.926], [1.799, 7.61, 10.822], [1.827, 12.722, 10.82], [5.376, 2.548, 10.898], [5.38, 7.614, 10.838], [5.355, 12.711, 10.832], [7.074, 2.592, 12.759], [7.323, 7.727, 12.882], [7.097, 12.302, 13.074], [3.556, 2.554, 12.894], [3.748, 7.799, 12.976], [3.58, 12.662, 12.722], [7.086, 15.404, 12.709], [7.333, 5.07, 12.616], [7.174, 10.038, 12.336], [3.504, 15.156, 12.697], [3.655, 5.048, 12.612], [3.536, 10.239, 12.577], [9.22, 12.411, 15.294], [7.205, 10.254, 15.532], [11.361, 9.315, 15.757], [8.653, 15.37, 15.925], [12.558, 13.471, 15.326], [10.164, 19.292, 15.657], [7.28, 18.761, 15.606], [12.152, 16.693, 15.401], [9.052, 22.21, 15.327], [12.794, 21.889, 15.337], [12.08, 11.246, 17.695], [9.094, 9.826, 17.517], [6.389, 8.08, 17.587], [10.966, 14.193, 17.377], [7.853, 12.829, 17.626], [12.13, 19.018, 17.744], [9.538, 17.308, 17.774], [6.461, 15.976, 17.547], [10.536, 22.08, 17.633], [7.761, 20.348, 17.777], [10.029, 12.101, 20.097], [7.156, 10.577, 20.097], [11.466, 9.053, 20.097], [8.593, 15.149, 20.097], [12.903, 13.625, 20.097], [10.029, 19.721, 20.097], [7.156, 18.197, 20.097], [11.466, 16.673, 20.097], [8.593, 22.769, 20.097], [12.903, 21.245, 20.097], [12.184, 11.339, 22.407], [9.311, 9.815, 22.407], [6.437, 8.291, 22.407], [10.748, 14.387, 22.407], [7.874, 12.863, 22.407], [12.184, 18.959, 22.407], [9.311, 17.435, 22.407], [6.437, 15.911, 22.407], [10.748, 22.007, 22.407], [7.874, 20.483, 22.407]]}, "structure_relaxed_by_DFT": {"cell_angstrom": [[7.184, 0.0, 0.0], [0.0, 15.24, 0.0], [0.0, 0.0, 27.907]], "elements": ["Cl", "Cl", "Cl", "Cl", "Cl", "Cl", "Li", "Li", "Li", "Li", "Li", "Li", "Cl", "Cl", "Cl", "Cl", "Cl", "Cl", "Li", "Li", "Li", "Li", "Li", "Li", "Cl", "Cl", "Cl", "Cl", "Cl", "Cl", "Li", "Li", "Li", "Li", "Li", "Li", "Cl", "Cl", "Cl", "Cl", "Cl", "Cl", "Li", "Li", "Li", "Li", "Li", "Li", "Cl", "Cl", "Cl", "Cl", "Cl", "Cl", "Li", "Li", "Li", "Li", "Li", "Li", "Ce", "Ce", "Ce", "Ce", "Ce", "Ce", "Ce", "Ce", "Ce", "Ce", "Ce", "Ce", "Ce", "Ce", "Ce", "Ce", "Ce", "Ce", "Ce", "Ce", "Ce", "Ce", "Ce", "Ce", "Ce", "Ce", "Ce", "Ce", "Ce", "Ce", "Ce", "Ce", "Ce", "Ce", "Ce", "Ce", "Ce", "Ce", "Ce", "Ce"], "positions_angstrom": [[7.176, 2.537, 5.5], [7.176, 7.617, 5.5], [7.176, 12.697, 5.5], [3.584, 2.537, 5.5], [3.584, 7.617, 5.5], [3.584, 12.697, 5.5], [7.179, 15.226, 5.786], [7.179, 5.066, 5.786], [7.179, 10.146, 5.786], [3.587, 15.226, 5.786], [3.587, 5.066, 5.786], [3.587, 10.146, 5.786], [1.79, 15.238, 7.337], [1.79, 5.078, 7.337], [1.79, 10.158, 7.337], [5.382, 15.238, 7.337], [5.382, 5.078, 7.337], [5.382, 10.158, 7.337], [1.779, 2.533, 7.188], [1.779, 7.612, 7.188], [1.779, 12.692, 7.188], [5.371, 2.533, 7.188], [5.371, 7.612, 7.188], [5.371, 12.692, 7.188], [0.0, 2.54, 9.146], [0.0, 7.62, 9.146], [0.0, 12.7, 9.146], [3.592, 2.54, 9.146], [3.592, 7.62, 9.146], [3.592, 12.7, 9.146], [0.0, 0.0, 9.146], [0.0, 5.08, 9.146], [0.0, 10.16, 9.146], [3.592, 0.0, 9.146], [3.592, 5.08, 9.146], [3.592, 10.16, 9.146], [1.762, -0.013, 10.966], [1.836, 5.11, 10.949], [1.795, 10.165, 10.837], [5.352, -0.014, 10.926], [5.424, 5.124, 10.951], [5.38, 10.155, 10.875], [1.776, 2.531, 10.996], [1.824, 7.626, 10.968], [1.784, 12.731, 10.912], [5.363, 2.54, 10.984], [5.423, 7.637, 10.983], [5.376, 12.704, 10.913], [7.128, 2.514, 12.755], [7.297, 7.741, 12.832], [7.151, 12.644, 12.736], [3.562, 2.527, 12.752], [3.733, 7.793, 12.873], [3.576, 12.636, 12.68], [7.105, 15.219, 12.63], [7.255, 5.102, 12.631], [7.199, 10.21, 12.411], [3.503, 15.091, 12.687], [3.689, 5.1, 12.629], [3.49, 10.218, 12.499], [9.082, 12.01, 15.286], [7.273, 9.959, 15.534], [11.448, 9.574, 15.614], [8.649, 15.454, 15.879], [12.613, 13.278, 15.172], [10.188, 19.147, 15.579], [7.324, 18.845, 15.575], [12.3, 16.802, 15.158], [9.082, 22.229, 15.235], [12.716, 21.565, 15.618], [12.145, 11.096, 17.703], [9.105, 9.716, 17.729], [6.511, 7.979, 17.675], [11.086, 13.921, 17.236], [7.874, 12.859, 17.775], [12.116, 18.964, 17.895], [9.628, 17.127, 17.732], [6.437, 16.033, 17.322], [10.578, 22.044, 17.388], [7.973, 20.222, 17.818], [10.059, 12.072, 19.963], [7.185, 10.548, 19.963], [11.496, 9.024, 19.963], [8.622, 15.12, 19.963], [12.933, 13.596, 19.963], [10.059, 19.692, 19.963], [7.185, 18.168, 19.963], [11.496, 16.644, 19.963], [8.622, 22.74, 19.963], [12.933, 21.216, 19.963], [12.214, 11.31, 22.273], [9.34, 9.786, 22.273], [6.467, 8.262, 22.273], [10.777, 14.358, 22.273], [7.904, 12.834, 22.273], [12.214, 18.93, 22.273], [9.34, 17.406, 22.273], [6.467, 15.882, 22.273], [10.777, 21.978, 22.273], [7.904, 20.454, 22.273]]}, "notes_on_the_results": {"warnings": ["The first layer's atoms have moved sideways against one another by 0.6 Å in rms, so that layer has turned or rearranged under the rest of the film, and the results are for that structure. In PET-MAD this placing takes 0.58 J/m² to part, against a median of 0.57 for all 16."]}, "run_times": ["search of a film's placings with PET-MAD (100 atoms): 78 s on 16 vCPUs (AMD EPYC).", "r²SCAN+rVV10 relaxation of a slab, 9 runs (40 to 100 atoms): 2,044 to 7,192 s each on 16 vCPUs (AMD EPYC, Intel Xeon).", "r²SCAN+rVV10 relaxation of a slab, 2 runs (60 atoms): 47 to 146 s each on 16 vCPUs (AMD EPYC, Intel Xeon).", "r²SCAN+rVV10 levels of a slab (100 atoms): 5,740 s on 16 vCPUs (Intel Xeon)."]}